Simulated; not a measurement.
{"formula": "Be3Mn4Si3O12S", "space_group": "P-43n", "property": "the elastic constants, and the bulk, shear and Young's moduli", "method": {"name": "small strains, starting from the crystal as relaxed in LDA", "program": "our DFT code", "run_in": "LDA", "as_run": ["Our DFT code strained the relaxed crystal, in LDA."], "in_general": "The cell is strained slightly along each independent direction, its atoms are relaxed, and the elastic constants are read from the stresses, in the ground state's own method and magnetic order. The moduli are Hill's means for a dense polycrystal at 0 K. They say how a perfect crystal gives at first, and nothing of when it yields or breaks. Our DFT code, VASP or ABINIT gives the forces and stresses, and our own scripts fit the constants to them. Outside our DFT code they also relax the atoms, and they correct VASP's stress for its cutoff."}, "notes": ["Our DFT code strained the relaxed crystal, in LDA."], "values": {"bulk_modulus_in_GPa": 126, "shear_modulus_in_GPa": 42, "Young's_modulus_in_GPa": 115}, "structure": {"cell": {"a": 8.116}, "sites": [["Be", "6c", 0.25, 0.5, 0], ["Mn", "8e", 0.1647, 0.1647, 0.1647], ["Si", "6d", 0.25, 0, 0.5], ["O", "24i", 0.0905, 0.3607, 0.6382], ["S", "2a", 0, 0, 0]], "relaxed_in": "LDA", "starting_structure": "a calculated one from the Materials Project"}, "notes_on_the_results": {"notes": ["Elastic constants in GPa (atoms relaxed under strains of about 1%, averaged over magnetic domains): C₁₁ = 168, C₁₂ = 106, C₄₄ = 52.3.", "A polycrystal, by Hill's mean: bulk modulus 126 GPa, shear modulus 42.5 GPa, Young's modulus 115 GPa, Poisson's ratio 0.35."]}, "run_times": {"this_calculation": ["Our DFT code, LDA relaxation in a fixed cell for the elastic constants, 5 runs (46 atoms, 36 k-points, spin-polarised): from 68 s to 2.6 min (both of those: 5 steps) on 16 vCPUs, summing to 8.5 min."]}}